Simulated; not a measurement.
{"formula": "NiU3O10", "space_group": "P-1", "property": "relaxed structure and formation energy", "method": {"name": "r²SCAN+U (U = 2.4 eV on Ni and 1 eV on uranium)", "program": "dft", "known_error": "On oxides and halides of Ce and uranium in our tests, it missed measured formation enthalpies by 0.04 eV per atom on average."}, "notes": ["A learned potential took the relaxation's first steps, and DFT finished it. No distortion of lower symmetry was looked for, except any that an order of spins or orbitals brings, so the crystal may be unstable against one.", "The values with spin–orbit coupling rest on a further run, with no atom moved and the spins started along c. All the others leave it out.", "The hull is built from a list of measured and predicted phases of these elements, in the same method. Most of those were relaxed by a learned potential and then loosely by DFT, which in a few left the potential's cell as it was.", "The energies of the metals with a U, and of O₂, F₂ and Cl₂, each have a shift that is fitted to measured formation enthalpies.", "A label such as U1 counts that element's sites, in the structure's order.", "The formation energy is relative to Ni's fitted energy, uranium's fitted energy and O₂'s fitted energy.", "Our list of phases has no other structure of this formula, so none was compared.", "Uranium has no stable isotope, so this crystal is radioactive.", "Its gap is called direct or indirect in the zone of the magnetic cell, which is twice as large as the crystal's primitive cell and folds its bands.", "The formation energy isn't corrected for spin–orbit coupling.", "In our tests on oxides of divalent Mn or Ni, the gap in r²SCAN with a U was mostly too narrow, by up to 1.8 eV.", "With spin–orbit coupling a gap in r²SCAN+U is usually too narrow, so it needn't be nearer the real one than the gap without.", "r²SCAN+U can choose the wrong magnetic order, or give one to a crystal that really has none."], "values": {"formation_energy_eV_per_atom": -2.899, "energy_above_hull_meV_per_atom": 0, "band_gap_eV": 2.13, "gap_is_direct": false, "least_direct_gap_eV": 2.15, "density_g_per_cm3": 7.69, "volume_Å3_per_atom": 14.4, "magnetic_order": "antiferromagnetic", "kind_of_order_is_decided_in_this_method": true, "net_moment_μB_per_formula_unit": 0.0, "band_gap_with_spin_orbit_eV": 1.8, "dimensions_of_bonding": 3, "is_polar": false, "nearest_neighbours_Å": {"U–O": 1.84, "Ni–O": 2.0}, "neighbours": {"Ni": "6 O (2 at 2.00, 2 at 2.06 and 2 at 2.12 Å) [NiO₆ octahedron, angles 82 to 98°]", "U1": "6 O (2 at 1.94, 2 at 2.02 and 2 at 2.30 Å) [UO₆ octahedron, uneven bonds, angles 82 to 98°]", "U2": "7 O (2 at 1.84 to 1.88 and 5 at 2.12 to 2.55 Å, the nearest two 174° apart) [distorted UO₇ pentagonal bipyramid]", "O1": "2 U at 1.94 and 2.48 Å and 1 Ni at 2.00 Å", "O2": "2 U at 1.88 and 2.30 Å (169° apart)", "O3": "1 U at 1.84 Å and 1 Ni at 2.12 Å", "O4": "1 Ni at 2.06 Å and 2 U at 2.12 and 2.27 Å", "O5": "3 U (1 at 2.02, 1 at 2.34 and 1 at 2.55 Å)"}, "shortest_distances_of_other_pairs_Å": {"Ni–U": 3.5, "U–U": 3.56}, "lowest_mixture_of_other_formulas": [{"formula": "UO3", "space_group": "I4/mmm", "share_of_atoms": 0.571, "formation_energy_eV_per_atom": -3.15, "structure_is_from": "our own calculations"}, {"formula": "NiUO4", "space_group": "Imma", "share_of_atoms": 0.429, "formation_energy_eV_per_atom": -2.518, "structure_is_by_analogy": true}], "energy_above_that_mixture_meV_per_atom": -19}, "structure": {"cell": {"a": 5.497, "b": 5.554, "c": 7.569, "alpha": 70.76, "beta": 70.64, "gamma": 73.11}, "sites": [["Ni", "1a", 0, 0, 0], ["U", "1b", 0, 0, 0.5], ["U", "2i", 0.4717, 0.5526, 0.2265], ["O", "2i", 0.0881, 0.9196, 0.2524], ["O", "2i", 0.2265, 0.3334, 0.3513], ["O", "2i", 0.2869, 0.2356, 0.8715], ["O", "2i", 0.3088, 0.69, 0.9628], ["O", "2i", 0.3212, 0.7153, 0.531]], "relaxed_in": "r²SCAN+U (U = 2.4 eV on Ni and 1 eV on uranium)", "before_relaxation": {"source": "a calculated one from the Open Quantum Materials Database", "space_group": "P-1", "cell": {"a": 5.492, "b": 5.548, "c": 7.549, "alpha": 70.92, "beta": 70.6, "gamma": 73.33}, "sites": [["Ni", "1a", 0, 0, 0], ["U", "1b", 0, 0, 0.5], ["U", "2i", 0.4713, 0.5539, 0.2279], ["O", "2i", 0.0883, 0.9216, 0.2511], ["O", "2i", 0.223, 0.3358, 0.3504], ["O", "2i", 0.2862, 0.2333, 0.8732], ["O", "2i", 0.3053, 0.6944, 0.9631], ["O", "2i", 0.3261, 0.7138, 0.5294]]}}, "notes_on_the_results": {"notes": ["Through its 6 O, Ni shares edges with 2 U, and corners with 6 U. Through its 6 O, U1 shares edges with 2 U, and corners with 2 Ni and 4 U (U–O–U 140 to 169°). Through its 7 O, U2 shares edges with 1 Ni and 3 U, and corners with 2 Ni and 2 U.", "The relaxed crystal is itself among the listed phases, one from OQMD.", "Occupations of the d and f shells' natural orbitals, out of 1 for each spin, with U = 2.4 eV on Ni and 1 eV on uranium: Ni, majority 1.00 × 3, 0.99, 0.98 and minority 0.99 × 3, 0.15, 0.12; U1, majority 0.42, 0.32, 0.19, 0.17, 0.13, 0.08, 0.00 and minority 0.37, 0.32, 0.19, 0.16, 0.12, 0.08, 0.00; U2, majority 0.48, 0.23, 0.22, 0.16, 0.10, 0.08, 0.02 and minority 0.46, 0.23 × 2, 0.14, 0.10, 0.08, 0.02."]}, "run_times": {"relaxation_and_ground_state": ["r²SCAN+U single point, 18 runs (spin-polarised): from 14 s (14 atoms, 60 k-points, light settings) to 2.9 min (28 atoms, 120 k-points) on 16 vCPUs, summing to 12 min.", "r²SCAN+U single point (14 atoms, 60 k-points, light settings): 29 s on 4 vCPUs (AMD EPYC).", "r²SCAN+U relaxation (14 atoms, 60 k-points, spin-polarised, 8 steps): 96 s on 16 vCPUs (AMD EPYC).", "r²SCAN+U single point with band energies, 4 runs (28 atoms, spin-polarised): from 45 s (18 k-points, bands at 13 k-points) to 3.0 min (120 k-points, bands at 107 k-points) on 16 vCPUs (AMD EPYC), summing to 8.8 min.", "r²SCAN+U+SOC single point with band energies (28 atoms, 18 k-points, bands at 13 k-points): 3.8 min on 16 vCPUs (AMD EPYC).", "r²SCAN+U+SOC single point with band energies (28 atoms, 18 k-points, with a search for the band edges over many further k-points): 43 min on 32 vCPUs (AMD EPYC).", "Together these used 30 vCPU-hours."]}}